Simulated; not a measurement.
{"formula": "Ca5FeSi6O18", "space_group": "P-1", "property": "electronic permittivity and Born charges", "method": {"name": "HSE06 perturbation theory, with the ions held, on the structure from r²SCAN+U (U = 2.5 eV on Fe), in its magnetic order", "program": "dft", "known_error": "In our tests of HSE06 on 15 magnetic insulators, beside four in which it gave no value or didn't finish, the electronic permittivity was typically 6% from the measured one, and no crystal's mean error was much over 10%, except in two compounds of Eu, whose values were 20 and 51% too high."}, "notes": ["The indices and the reflectance, at normal incidence, hold well below the gap and above the vibrations, and the polarisability is by Clausius and Mossotti's relation. A single permittivity is a mean over directions, and the single index and the reflectance follow from the mean electronic permittivity. The principal indices are listed lowest first, and the birefringence is their spread.", "Tensors have x along a and y in the plane of a and b, and a Born tensor is that of the atom at its site's listed position, with a row for each direction of the field. An element's sites are numbered in the structure's order.", "The structure's stability wasn't tested in HSE06.", "The remaining notes are on the crystal's structure and ground state.", "In our tests on oxides, the gap in r²SCAN with a U missed measured ones by 0.5 eV on average, and was about as often too wide as too narrow.", "r²SCAN+U can choose the wrong magnetic order, or give one to a crystal that really has none."], "caution": "The crystal's structure or ground state is in some doubt; see the notes after the results.", "values": {"electronic_permittivity": 2.69, "refractive_index": 1.64, "principal_refractive_indices": [1.632, 1.645, 1.647], "birefringence": 0.016, "reflectance_below_the_gap": 0.059, "electronic_polarisability_Å3_per_formula_unit": 33.2, "electronic_permittivity_tensor": [[2.71, 0, 0], [0, 2.68, 0.02], [0, 0.02, 2.69]], "born_charges_e": [{"site": "Ca1", "mean": 2.41, "tensor": [[2.41, 0.01, -0.01], [0.01, 2.32, -0.01], [-0.01, -0.03, 2.5]]}, {"site": "Ca2", "mean": 2.37, "tensor": [[2.49, -0.02, -0.09], [0.07, 2.37, 0], [-0.16, 0.02, 2.26]]}, {"site": "Ca3", "mean": 2.36, "tensor": [[2.39, 0.02, 0.09], [-0.07, 2.39, 0], [0.15, 0.05, 2.29]]}, {"site": "Fe", "mean": 2.23, "tensor": [[2.51, -0.06, 0], [-0.07, 2.12, 0.07], [-0.01, 0.02, 2.05]]}, {"site": "Si1", "mean": 3.17, "tensor": [[3.28, -0.07, 0.09], [-0.11, 3.27, -0.04], [0.13, 0.04, 2.96]]}, {"site": "Si2", "mean": 3.12, "tensor": [[3.07, -0.04, 0.02], [-0.01, 2.91, 0.27], [0.03, 0.06, 3.4]]}, {"site": "Si3", "mean": 3.18, "tensor": [[3.28, 0.08, -0.13], [0.09, 3.28, 0.05], [-0.15, 0.08, 2.99]]}, {"site": "O1", "mean": -1.79, "tensor": [[-1.71, -0.13, -0.01], [-0.13, -2.4, -0.05], [-0.02, -0.09, -1.27]]}, {"site": "O2", "mean": -1.84, "tensor": [[-1.86, 0.72, -0.48], [0.57, -1.61, 0.35], [-0.39, 0.42, -2.04]]}, {"site": "O3", "mean": -1.84, "tensor": [[-1.59, 0.01, 0.01], [0.01, -1.48, 0.16], [0.01, 0.09, -2.44]]}, {"site": "O4", "mean": -1.88, "tensor": [[-3.1, -0.03, 0.04], [-0.02, -1.38, -0.13], [0.05, -0.08, -1.17]]}, {"site": "O5", "mean": -1.86, "tensor": [[-1.76, 0.27, 0.17], [0.29, -1.83, -0.24], [0.15, -0.33, -2.0]]}, {"site": "O6", "mean": -1.84, "tensor": [[-1.74, -0.24, -0.18], [-0.25, -1.76, -0.24], [-0.15, -0.3, -2.02]]}, {"site": "O7", "mean": -1.79, "tensor": [[-1.5, 0, -0.01], [-0.01, -1.89, -0.4], [0, -0.22, -1.97]]}, {"site": "O8", "mean": -1.84, "tensor": [[-1.9, -0.68, 0.44], [-0.55, -1.59, 0.34], [0.35, 0.38, -2.03]]}, {"site": "O9", "mean": -1.84, "tensor": [[-1.8, 0.14, 0.03], [0.15, -2.49, -0.1], [0.04, -0.11, -1.22]]}]}, "structure": {"cell": {"a": 7.253, "b": 7.854, "c": 7.865, "alpha": 88.86, "beta": 62.75, "gamma": 76.49}, "sites": [["Ca", "1a", 0, 0, 0], ["Ca", "2i", 0.2051, 0.7012, 0.2544], ["Ca", "2i", 0.3087, 0.3003, 0.7491], ["Fe", "1d", 0.5, 0, 0], ["Si", "2i", 0.0335, 0.3104, 0.2268], ["Si", "2i", 0.2494, 0.1026, 0.4546], ["Si", "2i", 0.4109, 0.6936, 0.7633], ["O", "2i", 0.0221, 0.5146, 0.2114], ["O", "2i", 0.0619, 0.2365, 0.4134], ["O", "2i", 0.1319, 0.0997, 0.6846], ["O", "2i", 0.1934, 0.7268, 0.7391], ["O", "2i", 0.2143, 0.1808, 0.0368], ["O", "2i", 0.3423, 0.8112, 0.9589], ["O", "2i", 0.3622, 0.9275, 0.307], ["O", "2i", 0.4245, 0.2207, 0.4201], ["O", "2i", 0.4938, 0.5126, 0.2473]], "relaxed_in": "r²SCAN+U (U = 2.5 eV on Fe)", "starting_structure": "a calculated one from the Open Quantum Materials Database"}, "ground_state": {"method": "r²SCAN+U", "program": "dft", "energy_above_hull_meV_per_atom": 1, "magnetic_order": "ferromagnetic", "kind_of_order_is_decided_in_this_method": false}, "notes_on_the_results": {"notes": ["The remaining notes are on the crystal's structure and ground state.", "The magnetic order is undecided, since the lowest states are too close to rank with confidence. The spins lie 7.3 Å or more apart and hardly couple, so they would be paramagnetic at all but the lowest temperatures."]}, "run_times": {"this_property": ["HSE06 single point (30 atoms, 8 k-points, spin-polarised): 4.8 min on 16 vCPUs (AMD EPYC).", "HSE06 DFPT permittivity and Born charges with their ground state (30 atoms, 8 k-points, spin-polarised): 11 min on 32 vCPUs (AMD EPYC).", "Together these used 6.9 vCPU-hours."]}}